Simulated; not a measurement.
{"formula": "PtGeTe", "space_group": "Pca2_1", "property": "band gap", "method": {"name": "HSE06, without phonons or spin–orbit coupling, but for the values that name the coupling", "program": "dft", "known_error": "In our tests on nine compounds of Pd, Pt or Ir without moments, none an oxide, fluoride or chloride, HSE06 missed the measured gap by 0.3 eV on average, either way."}, "notes": ["HSE06's band edges were sought on its k-mesh, at points where the ground state's bands lie at or near their edges, and where its own levels pointed to a narrower gap. So a place that symmetry doesn't fix is usually taken from those bands, and is only rough.", "The change that spin–orbit coupling makes to the gap is from HSE06 made self-consistent with it.", "Coordinates of k are in the reciprocal axes of the conventional cell."], "values": {"band_gap_eV": 0.33, "gap_type": "indirect", "valence_top_at": "near k = (0.35, 0.34, 0)", "conduction_bottom_at": "near k = (0, 0.11, 0)", "least_direct_gap_eV": 0.81, "least_direct_gap_at": "near k = (0, 0.22, 0)", "band_gap_with_spin_orbit_eV": 0.31, "least_direct_gap_with_spin_orbit_eV": 0.71}, "structure": {"cell": {"a": 6.292, "b": 6.343, "c": 6.278}, "sites": [["Pt", "4a", 0.0151, 0.2299, 0], ["Ge", "4a", 0.1254, 0.1173, 0.3688], ["Te", "4a", 0.1194, 0.6372, 0.1133]], "relaxed_in": "r²SCAN", "starting_structure": "a calculated one from the Alexandria database"}, "ground_state": {"method": "r²SCAN", "program": "dft", "energy_above_hull_meV_per_atom": 14, "band_gap_eV": 0.19, "band_gap_with_spin_orbit_eV": 0.16, "magnetic_order": "none"}, "notes_on_the_results": {"notes": ["The coupling changes the ground state's gap by at most a third, and on average narrows its direct gaps by under a third of the least one, so the bands are taken not to be inverted by it.", "The remaining notes are on the crystal's structure and ground state.", "The crystal lies 14 meV per atom above another structure of this formula, one built by analogy with a form of PtSiTe, in space group Pbca."]}, "run_times": {"this_property": ["HSE06 single point with band energies, 9 runs (12 atoms): from 28 s (3×3×3 k-mesh, bands at 11 k-points) to 43 s (54 k-points, bands at 6 k-points) on 16 vCPUs (AMD EPYC), summing to 5.3 min.", "HSE06 single point, 3 runs (12 atoms): from 14 s (3×3×3 k-mesh) to 21 s (54 k-points) on 16 vCPUs (AMD EPYC), summing to 52 s.", "HSE06+SOC single point with band energies, 3 runs (12 atoms, 36 k-points): from 2.7 min (bands at 8 k-points) to 3.7 min (bands at 9 k-points) on 32 vCPUs (AMD EPYC), summing to 9.6 min.", "Together these used 6.8 vCPU-hours."]}}